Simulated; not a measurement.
{"formula": "Ca2La8Cr5Ti5O30", "space_group": "P-1", "property": "Bader charges", "method": {"name": "r²SCAN+U (U = 1 eV on Cr and 1.4 eV on Ti), with Bader's analysis of the density", "program": "our DFT code", "known_error": "In our tests on over 100 crystals, our DFT code's and VASP's mean charges of an element differed by 0.01 e in the median, and by about 0.3 e at most, in perchlorates, where our DFT code's match a calculation with all the electrons."}, "notes": ["Sites are numbered by element in the order of the structure's list, and are given only where an element's atoms differ by 0.05 e or more.", "A Bader charge is not an oxidation state: in a salt it's usually smaller, and in an alloy it also counts how the atoms share the space.", "Our own script averages the atoms' charges, and gives any maximum of the density on a bond between two like atoms of a non-metal or metalloid to those atoms.", "The remaining notes are on the crystal's structure and ground state.", "In our tests on oxides, the gap in r²SCAN with a U missed measured ones by 0.5 eV on average, and was about as often too wide as too narrow.", "r²SCAN+U can choose the wrong magnetic order, or give one to a crystal that really has none."], "caution": "The crystal's structure or ground state is in some doubt; see the notes after the results.", "values": {"mean_charges_e": {"Ca": 1.61, "La": 2.14, "Cr": 1.86, "Ti": 2.18, "O": -1.35}, "charges_of_unlike_sites_e": {"Ti1": 2.08, "Ti2": 2.08, "Ti3": 2.33}, "mean_basin_volumes_Å3": {"Ca": 11.9, "La": 17.4, "Cr": 7.3, "Ti": 7.2, "O": 12.0}}, "structure": {"cell": {"a": 5.544, "b": 5.568, "c": 22.478, "alpha": 89.9, "beta": 97.37, "gamma": 119.9}, "sites": [["Ca", "2i", 0.0984, 0.5457, 0.6584], ["La", "2i", 0.1042, 0.0539, 0.1493], ["La", "2i", 0.2854, 0.143, 0.4471], ["La", "2i", 0.3017, 0.6529, 0.9502], ["La", "2i", 0.5028, 0.2552, 0.753], ["Cr", "1a", 0, 0, 0], ["Cr", "2i", 0.1995, 0.601, 0.8007], ["Cr", "2i", 0.4011, 0.7002, 0.0993], ["Ti", "1g", 0, 0.5, 0.5], ["Ti", "2i", 0.201, 0.0986, 0.3001], ["Ti", "2i", 0.4072, 0.205, 0.602], ["O", "2i", -0.0568, 0.2631, 0.7476], ["O", "2i", 0.0988, 0.1184, 0.6458], ["O", "2i", 0.0727, 0.8218, 0.7514], ["O", "2i", 0.1313, 0.7805, 0.0495], ["O", "2i", 0.1124, 0.4962, 0.1519], ["O", "2i", 0.2576, 0.3425, 0.0523], ["O", "2i", 0.1704, 0.8847, 0.5436], ["O", "2i", 0.2592, 0.6875, 0.4412], ["O", "2i", 0.2944, 0.4185, 0.5467], ["O", "2i", 0.3284, 0.3789, 0.8506], ["O", "2i", 0.3093, 0.0952, 0.9528], ["O", "2i", 0.4566, 0.9432, 0.8535], ["O", "2i", 0.3357, 0.4628, 0.3454], ["O", "2i", 0.4917, 0.3065, 0.2453], ["O", "2i", 0.4866, 0.029, 0.3497]], "relaxed_in": "r²SCAN+U (U = 1 eV on Cr and 1.4 eV on Ti)", "starting_structure": "a calculated one from the Materials Project"}, "ground_state": {"method": "r²SCAN+U", "program": "our DFT code", "energy_above_hull_meV_per_atom": 11, "magnetic_order": "ferrimagnetic"}, "notes_on_the_results": {"notes": ["The remaining notes are on the crystal's structure and ground state.", "The crystal's relaxation moved far from the starting structure.", "The lowest calculated mixture of competing phases rests on the fitted energy of Cr, with which that metal's compounds are usually off by 0.1 eV for each of its atoms, and seldom by over 0.3. Alloys and other metal-rich compounds of Cr are left out in r²SCAN+U, and one of them might lower the mixture."]}, "run_times": {"this_property": ["Our DFT code, r²SCAN+U single point with Bader charges (50 atoms, 98 k-points, spin-polarised): 9.8 min on 16 vCPUs (AMD EPYC)."]}}